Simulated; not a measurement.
{"formula": "PbTiO3", "space_group": "P4mm", "property": "barrier to an ion's migration", "of": {"ion": "Pb", "charge": 2, "mechanism": "interstitial", "path": "the easiest"}, "method": {"name": "r²SCAN in a supercell, on paths from nudged elastic bands in the learned potential PET-OMat", "program": "The DFT code, with UPET 0.3.1 and ASE 3.30 for the paths", "known_error": "For insulators' own interstitials we have compared only four barriers with measurements, and plain r²SCAN was 0.2 to 0.4 eV too low for F in three fluorites, and 0.06 for Ag in AgBr."}, "notes": ["The barrier is the least energy, above the lowest form of one isolated interstitial, at which the hops that were found join into an endless path. The energy to make the interstitial, its binding to other defects, and zero-point motion are left out.", "Within one search, any second potential only recalculates the energies, with no atom moved, and its figures aren't given here.", "The search follows a limited number of forms and hops, and can miss a lower path.", "Fixed settings of the search for hops, unless a run says otherwise: BFGS relaxes the defect's forms to 0.015 eV/Å or for 150 steps, whichever comes first. A band starts with 5 to 9 images between its ends, and has springs of 1 eV/Å² and the improved tangent. FIRE moves it to 0.3 eV/Å or for 25 steps, and then, with its top image climbing and looser limits for the others, to 0.04 eV/Å or for 80 steps. A band that passes a resting place is split there. A top image that hasn't settled is then moved on its own, by BFGS. A hop is given up if its ends relax to other places, if over 0.12 eV/Å is left on its top image, or if an atom jumps over 2.2 Å between images. In a larger cell BFGS relaxes each form and saddle to 0.01 eV/Å or for 110 steps, with a saddle kept from moving along its band. Any band still running 120 minutes into the search is stopped, and so is any relaxation at 180 minutes.", "Fixed settings of DFT's correction of a hop: it takes up to 10 quasi-Newton steps, which start from the potential's force constants and move no atom over 0.2 Å. They end once the next is predicted to change the energy by under 0.02 eV, or 0.06 after the last that is allowed, and that change is added. A saddle whose first forces reach 0.15 eV/Å (rms) is also tested by a step off it.", "The values leave out spin–orbit coupling.", "The remaining notes are on the crystal's structure and ground state.", "The gap in r²SCAN is typically 20 to 30% too narrow, by our tests."], "caution": "Some of these results are doubtful; see the notes after them.", "structure": {"cell": {"a": 3.842, "c": 4.486}, "sites": [["Pb", "1a", 0, 0, 0], ["Ti", "1b", 0.5, 0.5, 0.4515], ["O", "1b", 0.5, 0.5, 0.8396], ["O", "2c", 0.5, 0, 0.3486]], "relaxed_in": "r²SCAN", "starting_structure": "a measured one from the Crystallography Open Database"}, "values": {"barrier_eV": 0.28, "path_crosses_the_crystal": "along a, or along a like direction in a separate row", "hops_calculated_in_DFT": [{"between": "form B and form C", "length_Å": 1.38, "saddle_above_the_lowest_form_eV": 0.28}], "energy_above_the_lowest_form_eV": {"form A": 0.0, "form B": 0.24, "form C": 0.25}, "by_the_learned_potential_alone": {"barrier_without_size_correction_eV": 0.09, "energies_along_the_limiting_hop_without_size_correction_eV": [0.02, 0.02, 0.03, 0.04, 0.06, 0.07, 0.09]}}, "ground_state": {"method": "r²SCAN", "program": "dft", "energy_above_hull_meV_per_atom": 0, "magnetic_order": "none"}, "notes_on_the_results": {"notes": ["The supercell has 80 atoms and repeats every 10.9 Å, with the crystal's lattice held. The interstitial is made by adding Pb²⁺, against a uniform background charge, so no polaron goes with it. PET-MAD was tried first, but didn't reach the saddle of a hop that might decide the barrier.", "The potential's own values and the hops' lengths come from structures that the learned potential PET-OMat relaxed and DFT didn't. The potential was trained on PBE, and has no notion of charge.", "As the potential relaxes it in this supercell, without DFT, the interstitial can rest in several forms. Form A is at (0.00, 0.00, 0.61), with 4 O at 2.36 Å, 4 more O at 2.82 Å and 4 Ti at 2.94 Å. Form B, which is 0.02 eV higher, is at (0.00, 0.50, 0.94), with 4 O at 2.37 to 2.58 Å and 4 Ti at 3.09 to 3.16 Å. Form C, which is 0.10 eV higher, is a pair of Pb atoms 2.75 Å apart, in place of one on a site of Pb.", "The barrier isn't corrected for the strain between the defect and its periodic copies, which is often worth 0.1 eV. The potential's correction, from a cell of 320 atoms (15.4 Å), wasn't applied, since the potential is too far from r²SCAN here.", "In the potential the limiting hop only rises, with no saddle, so its top is the interstitial at its upper end.", "On the potential's interstitial and saddle, r²SCAN found forces of 0.16 eV/Å (rms). Relaxing them in r²SCAN moved atoms by up to 0.11 Å. That took 1 step for the interstitial and 2 steps for the saddle.", "Joining hops into one network in all three directions takes 1.16 eV, by a calculation that rests partly on structures which only the potential PET-MAD relaxed.", "The remaining notes are on the crystal's structure and ground state.", "Its cell's c ends 8% longer than in the measured structure from which it began, which is beyond the usual error."]}, "run_times": {"this_property": ["The learned potential PET-MAD, relaxations and nudged elastic bands for an interstitial's hops (81 atoms, at least 19 paths, minima and saddles relaxed again with 321 atoms): 54 min on 16 vCPUs (AMD EPYC).", "The learned potential PET-OMat, relaxations and nudged elastic bands for an interstitial's hops (81 atoms, at least 18 paths, minima and saddles relaxed again with 321 atoms): 20 min on 16 vCPUs (AMD EPYC).", "The learned potential PET-OMat, finite-difference Hessian to precondition DFT's steps, 4 runs (81 atoms): 43 to 45 s each on 4 vCPUs (AMD EPYC), summing to 3.0 min.", "r²SCAN single point, 10 runs (81 atoms, 1 k-point, charged cell): 26 to 61 s each on 4 vCPUs, summing to 7.9 min.", "Together these used 20 vCPU-hours."]}}